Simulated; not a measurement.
{"formula": "Cs2Pb2TeS2", "space_group": "C2/m", "property": "relaxed structure and formation energy", "method": {"name": "r²SCAN+rVV10", "program": "dft"}, "notes": ["A learned potential took the relaxation's first steps, and DFT finished it. No distortion of lower symmetry was looked for, except any that an order of spins or orbitals brings, so the crystal may be unstable against one.", "The values with spin–orbit coupling rest on a further run, with no atom moved. All the others leave it out. In our tests on four compounds of Pb, formation energies lay 0.12 eV per atom below measured enthalpies on average without the coupling, and 0.03 below with it.", "The hull is built from a list of measured and predicted phases of these elements, in the same method. Most of those were relaxed by a learned potential and then loosely by DFT, which in a few left the potential's cell as it was.", "Without spin–orbit coupling, which lowers free atoms of Tl, Pb, Bi and Po, the cohesive energy is too high.", "The formation energy is relative to bcc Cs, fcc Pb, trigonal Te and orthorhombic S₈.", "Our list of phases has no other structure of this formula, so none was compared.", "Without spin–orbit coupling, the gap in r²SCAN+rVV10 of a compound of Pb, Bi or Po can be far wider than the real one, as it is in PbTe and Bi₂Te₃.", "With spin–orbit coupling a gap in r²SCAN+rVV10 is usually too narrow, so it needn't be nearer the real one than the gap without."], "values": {"formation_energy_eV_per_atom": -0.841, "energy_above_hull_meV_per_atom": 96, "cohesive_energy_eV_per_atom": 3.19, "band_gap_eV": 1.26, "gap_is_direct": false, "least_direct_gap_eV": 1.41, "density_g_per_cm3": 5.02, "volume_Å3_per_atom": 41.22, "magnetic_order": "none", "formation_energy_with_spin_orbit_eV_per_atom": -0.795, "band_gap_with_spin_orbit_eV": 0.91, "least_direct_gap_with_spin_orbit_eV": 1.01, "dimensions_of_bonding": 3, "is_polar": false, "nearest_neighbours_Å": {"Pb–S": 2.64, "Pb–Te": 3.12, "Cs–S": 3.65}, "neighbours": {"Cs": "4 S (2 at 3.65 and 2 at 3.84 Å), 2 Te at 3.72 Å and 1 Pb at 3.85 Å", "Pb": "3 S (1 at 2.64 and 2 at 2.96 Å) and 1 Te at 3.12 Å [PbS₃Te, with angles of 91, 97, 105 and 127°]", "Te": "2 Pb at 3.12 Å (180° apart) and 4 Cs at 3.72 Å", "S": "3 Pb (1 at 2.64 and 2 at 2.96 Å) and 4 Cs (2 at 3.65 and 2 at 3.84 Å)"}, "shortest_distances_of_other_pairs_Å": {"Cs–Cs": 3.87, "Pb–Pb": 3.92}, "lowest_mixture_of_other_formulas": [{"formula": "Cs6PbTe4", "space_group": "P6_3mc", "share_of_atoms": 0.393, "formation_energy_eV_per_atom": -1.159, "structure_is_by_analogy": true}, {"formula": "PbS", "space_group": "Fm-3m", "share_of_atoms": 0.357, "formation_energy_eV_per_atom": -0.671, "structure_is_from": "the Materials Project"}, {"formula": "Cs2Pb2S3", "space_group": "C2/c", "share_of_atoms": 0.25, "formation_energy_eV_per_atom": -0.968, "structure_is_from": "our own calculations"}], "energy_above_that_mixture_meV_per_atom": 96}, "structure": {"cell": {"a": 15.12, "b": 4.694, "c": 9.334, "beta": 119.41}, "sites": [["Cs", "4i", 0.4545, 0, 0.2667], ["Pb", "4i", 0.2149, 0, 0.3114], ["Te", "2a", 0, 0, 0], ["S", "4i", 0.1529, 0, 0.5312]], "relaxed_in": "r²SCAN+rVV10", "before_relaxation": {"source": "a calculated one from the Alexandria database", "space_group": "C2/m", "cell": {"a": 15.477, "b": 4.849, "c": 9.528, "beta": 120.51}, "sites": [["Cs", "4i", 0.4582, 0, 0.261], ["Pb", "4i", 0.215, 0, 0.3166], ["Te", "2a", 0, 0, 0], ["S", "4i", 0.1573, 0, 0.5376]]}}, "notes_on_the_results": {"notes": ["Through its 1 Te and 3 S, Pb shares edges with 2 Pb, and corners with 3 Pb (Pb–S/Te–Pb 105 to 180°). That count leaves out Cs.", "No moments survive from a start with parallel spins.", "The band gap is indirect, from the zone-boundary point k = (0.5, 0.5, 0) to the zone-boundary point k = (1, 0, 0). The least direct gap lies at the zone-boundary point k = (1, 0, 0). Here k is in the reciprocal axes of the conventional cell."], "on_the_method": {"known_error": "On compounds with a large volume per atom in our tests, it missed measured formation enthalpies by 0.06 eV per atom and volumes by 1.7% on average. Its competing phases and elements may have used any of our builds. Put on one zero, their energies agreed within 0.13 meV per atom in nine of ten, but about one magnetic run in fifty ended in another state."}}, "run_times": {"relaxation_and_ground_state": ["The learned potential PET-MAD, first guess at the structure, which DFT may not use (7 atoms): 13 s on 4 vCPUs (AMD EPYC).", "r²SCAN+rVV10 single point, 2 runs (7 atoms): 5 s (24 k-points) and 19 s (36 k-points, spin-polarised) on 4 vCPUs (Intel Xeon).", "r²SCAN+rVV10 relaxation (7 atoms, 36 k-points, 9 steps): 21 s on 4 vCPUs (Intel Xeon).", "r²SCAN+rVV10 relaxation (7 atoms, 144 k-points, 6 steps): 23 s on 16 vCPUs (Intel Xeon).", "r²SCAN+rVV10 single point with band energies (7 atoms, 36 k-points, bands at 86 k-points): 14 s on 16 vCPUs (Intel Xeon).", "r²SCAN+rVV10 single point with band energies, 2 runs (7 atoms, 36 k-points): 7 s (bands at 15 k-points) and 14 s (bands at 27 k-points) on 4 vCPUs (Intel Xeon).", "r²SCAN+rVV10+SOC single point with band energies, 2 runs (7 atoms, 24 k-points): 11 s (bands at 11 k-points) and 11 s (with a search for the band edges over many further k-points) on 16 vCPUs (Intel Xeon).", "Together these used 21 vCPU-minutes."]}}